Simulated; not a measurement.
{"formula": "LaTa2Ir2", "space_group": "I4/mmm", "property": "relaxed structure and formation energy", "method": {"name": "r²SCAN", "program": "our DFT code", "known_error": "On alloys and other crystals with few anions or none in our tests, it missed measured formation enthalpies by 0.05 eV per atom and volumes by 1.5% on average. Its competing phases and elements may have used one too. Put on one zero, their energies agreed within 0.13 meV per atom in nine of ten, but about one magnetic run in fifty ended in another state."}, "notes": ["A learned potential took the relaxation's first steps, and DFT finished it. No distortion of lower symmetry was looked for, except any that an order of spins or orbitals brings, so the crystal may be unstable against one.", "The values with spin–orbit coupling rest on a further run, with no atom moved. All the others leave it out. In our tests on six compounds, our DFT code and VASP differed by 0.01 eV per atom on average in the coupling's effect on the formation energy.", "The hull is built from a list of measured and predicted phases of these elements, in the same method. Most of those were relaxed by a learned potential and then loosely by DFT, which in a few left the potential's cell as it was.", "In our tests the cohesive energies of 22 transition metals missed by 0.4 eV per atom on average, and a compound carries its elements' errors in proportion.", "The states at the Fermi level are averaged over about 0.1 eV.", "The formation energy is relative to double hcp La, bcc Ta and fcc Ir.", "Our list of phases has no other structure of this formula, so none was compared."], "values": {"formation_energy_eV_per_atom": -0.686, "energy_above_hull_meV_per_atom": 0, "cohesive_energy_eV_per_atom": 7.5, "band_gap_eV": 0.0, "states_at_fermi_level_per_eV_per_atom": 0.64, "unenhanced_sommerfeld_coefficient_mJ_per_K2_per_mol_of_atoms": 1.5, "density_g_per_cm3": 13.83, "volume_Å3_per_atom": 21.26, "magnetic_order": "none", "formation_energy_with_spin_orbit_eV_per_atom": -0.699, "band_gap_with_spin_orbit_eV": 0.0, "states_at_fermi_level_with_spin_orbit_per_eV_per_atom": 0.65, "dimensions_of_bonding": 3, "is_polar": false, "nearest_neighbours_Å": {"Ta–Ir": 2.58, "La–Ir": 3.44}, "neighbours": {"La": "8 Ir at 3.44 Å and 8 Ta at 3.48 Å", "Ta": "4 Ir at 2.58 Å, 4 Ta at 3.15 Å and 4 La at 3.48 Å [distorted cuboctahedron]", "Ir": "4 Ta at 2.58 Å, 1 Ir at 2.74 Å and 4 La at 3.44 Å"}, "lowest_mixture_of_other_formulas": [{"formula": "La2TaIr3", "space_group": "R-3m", "share_of_atoms": 0.6, "formation_energy_eV_per_atom": -0.759, "structure_is_by_analogy": true}, {"formula": "Ta3Ir", "space_group": "Pm-3n", "share_of_atoms": 0.4, "formation_energy_eV_per_atom": -0.542, "structure_is_by_analogy": true}], "energy_above_that_mixture_meV_per_atom": -14}, "structure": {"cell": {"a": 4.458, "c": 10.697}, "sites": [["La", "2a", 0, 0, 0], ["Ta", "4d", 0, 0.5, 0.25], ["Ir", "4e", 0, 0, 0.3718]], "relaxed_in": "r²SCAN", "before_relaxation": {"source": "a calculated one from the Open Quantum Materials Database", "space_group": "I4/mmm", "cell": {"a": 4.477, "c": 10.707}, "sites": [["La", "2a", 0, 0, 0], ["Ta", "4d", 0, 0.5, 0.25], ["Ir", "4e", 0, 0, 0.3724]]}}, "notes_on_the_results": {"notes": ["No lower state came from starting with parallel or opposed spins."]}, "run_times": {"relaxation_and_ground_state": ["The learned potential PET-MAD, first guess at the structure, which DFT may not use (5 atoms): 13 s on 4 vCPUs (AMD EPYC).", "Our DFT code, r²SCAN single point, 8 runs: from 8 s (5 atoms, 288 k-points, light settings) to 23 s (10 atoms, 144 k-points, spin-polarised, light settings) on 4 vCPUs (AMD EPYC), summing to 1.7 min.", "Our DFT code, r²SCAN single point (10 atoms, 144 k-points, spin-polarised, light settings): 14 s on 16 vCPUs (AMD EPYC).", "Our DFT code, r²SCAN relaxation, 2 runs (5 atoms): 18 s (400 k-points, 6 steps) and 24 s (864 k-points, 4 steps) on 4 vCPUs (AMD EPYC).", "Our DFT code, r²SCAN single point with band energies (5 atoms, 400 k-points, bands at 184 k-points): 16 s on 4 vCPUs (AMD EPYC).", "Our DFT code, r²SCAN single point with density of states (5 atoms, 243 k-points, 1,944-point k-mesh for the density of states): 12 s on 4 vCPUs (AMD EPYC).", "Our DFT code, r²SCAN+SOC single point with density of states (5 atoms, 243 k-points, 1,944-point k-mesh for the density of states): 14 s on 16 vCPUs (AMD EPYC).", "Together these used 20 vCPU-minutes."]}}